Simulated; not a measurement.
{"formula": "LiNbO3", "space_group": "R3c", "property": "point defect", "of": {"defect": "Co on Nb's site"}, "method": {"name": "DD-RSH-CAM supercell at one k-point, with the atoms relaxed from where r²SCAN left them after a search in PBEsol, and corrected for its size, with r²SCAN's changes of energy in a larger supercell of 190 atoms", "program": "VASP 6.6.1, with our DFT code for the band gap and the permittivities, and pydefect 0.10.1 for the correction", "known_error": "Only four levels of V to Ni in semiconductors were checked, which were 0.5 eV from measured ones on average and up to 1.2; those tests had no larger supercell and no relaxation in the hybrid. This method failed a later check on 3d metals on a host atom's site, though it would have passed without the cases in Ge. It missed 4 of 13 measured levels, and we allowed at most a fifth. With each missed one put at a band edge, it was off by 27% of the gap on average, and a guess of mid-gap by 28%. That leaves out 32 more, which it hadn't settled or hadn't been run for. Of the 8 in hosts other than Ge it missed 1, and was off by 19%, against that guess's 23%."}, "notes": ["Charges from +4 to −4 were calculated, in a supercell of 80 atoms whose images lie 10.3 Å apart. There, at one mean-value k-point, away from Γ, VASP relaxed 65 defect structures with PBEsol, and then, with r²SCAN, the best at each charge that the defect held. A relaxation stops, often at its first step in the second functional, once it is predicted to gain under 4 meV more in the first or 8 meV in the second, and that gain is counted. One that runs out of steps may have up to 50 meV left. The size correction (after Kumagai and Oba) uses a static permittivity of 24 to 39 by axis.", "The remaining notes are on the crystal's structure and ground state.", "In a wide-gap oxide of Ti, V, Nb, Ta, Mo or W, the gap in r²SCAN is typically 0 to 15% below the measured edge of absorption, by our tests."], "caution": "Some of these results are doubtful; see the notes after them.", "values": {"stable_charges": null, "transition_levels": null}, "structure": {"cell": {"a": 5.137, "c": 13.885}, "sites": [["Li", "6a", 0, 0, 0], ["Nb", "6a", 0, 0, 0.2178], ["O", "18b", 0.0448, 0.3436, 0.2808]], "relaxed_in": "r²SCAN", "starting_structure": "a measured one from the Crystallography Open Database"}, "ground_state": {"method": "r²SCAN", "program": "our DFT code", "energy_above_hull_meV_per_atom": 0, "magnetic_order": "none"}, "notes_on_the_results": {"notes": ["VASP then relaxed the perfect cell and nine of the defect's structures in DD-RSH-CAM, on the same lattice. The perfect cell's atoms moved by up to 0.04 Å, which gained 0.47 eV, and the defect's structures were given the same moves beforehand. The valence-band top is the perfect cell's highest level, moved by r²SCAN's step from its k-point to the true top. The gap of 6.21 eV is DD-RSH-CAM's by our DFT code on r²SCAN's structure, plus the 0.15 eV by which relaxing widened it at the cell's k-point. DD-RSH-CAM's share of exact exchange falls from 100% at short range to 20% at long range, which is the inverse of the crystal's electronic permittivity, and is half way between at 0.3 Å. Where a band edge is made of d levels whose shell isn't full, DD-RSH-CAM's gap can be far too wide: by 1 to 3 eV in the monoxides from MnO to NiO (Liu et al., 2020, J. Phys.: Condens. Matter 32, 015502). In our tests it is 0.7 eV too wide in TiO₂, whose shell is empty, and in LiCoO₂, whose cobalt has no moment, it is 6.5 eV where HSE06 gives 4.2.", "With r²SCAN, VASP also relaxed the states that are stable or nearly so in a larger supercell, of 190 atoms whose images lie 13.7 Å apart, and corrected them likewise. That changed their energies by −0.11 eV at +4, +0.01 eV at +3, −0.02 eV at +2, −0.01 eV at +1, −0.01 eV at 0, +0.03 eV at −1, +0.06 eV at −2, +0.08 eV at −3 and +0.28 eV at −4. DD-RSH-CAM wasn't run in that cell, and its energies at those charges are given the same changes. A still larger cell might move a level by up to as much again, either way.", "Its levels in DD-RSH-CAM aren't settled, since not every run finished soundly.", "Counting from the valence-band top, the study from r²SCAN's energies, in HSE06's gap of 5.0 eV, has (+4/+3) at 0.88 eV; (+3/+1) at 1.30 eV; (+1/0) at 1.61 eV; (0/−1) at 1.83 eV; (−1/−2) at 2.23 eV; (−2/−3) at 3.03 eV. That puts (+4/+3) 4.15 eV, (+3/+1) 3.73 eV, (+1/0) 3.43 eV, (0/−1) 3.20 eV, (−1/−2) 2.81 eV and (−2/−3) 2.00 eV below HSE06's conduction-band bottom.", "These further numbers aren't settled. By DD-RSH-CAM's own states, at +3, +1, −2, −3 and −4, (+3/−3) lies 2.45 eV above the valence-band top, and (−3/−4) lies 0.71 eV below the conduction-band bottom.", "This defect has settled charges or levels only in r²SCAN, so no other functional confirms them."]}, "run_times": {"this_property": ["Our DFT code, r²SCAN DFPT permittivity and Born charges with their ground state (10 atoms, 108 k-points, further k-points of its own for the field's response): 11 s on 4 vCPUs (Intel Xeon).", "Our DFT code, RPA@r²SCAN dielectric matrix at one q-point with its ground state (10 atoms, 4 k-points, 950 empty bands, 150 eV screening cutoff): 3 s on 16 vCPUs (AMD EPYC).", "Our DFT code, DD-RSH-CAM single point (10 atoms, 4×4×4 k-mesh): 25 s on 16 vCPUs (AMD EPYC).", "Our DFT code, DD-RSH-CAM's screened stand-in single point with band energies (10 atoms, 4×4×4 k-mesh, bands at 5 k-points): 25 s on 16 vCPUs (AMD EPYC).", "Our DFT code, r²SCAN single point (10 atoms, 108 k-points): 6 s on 4 vCPUs (AMD EPYC).", "Our DFT code, HSE06 single point with band energies (10 atoms, 4×4×4 k-mesh, bands at 5 k-points): 23 s on 16 vCPUs (AMD EPYC).", "Our DFT code, r²SCAN single point with band energies (10 atoms, 6×6×6 k-mesh, bands at 4 k-points): 8 s on 4 vCPUs (AMD EPYC).", "Our DFT code, r²SCAN DFPT Γ-point phonons, permittivity and Born charges with their ground state (10 atoms, 108 k-points, further k-points of its own for the field's response): 26 s on 4 vCPUs (AMD EPYC 9R45).", "pydefect, finite-size charge corrections, 81 runs: 2 to 4 s each on 4 vCPUs, summing to 3.4 min.", "Its runs, timed or not, include those on the perfect crystal, and the semilocal search for the defect's structures."]}}